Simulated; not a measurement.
{"conductor": "RhAl (CsCl type)", "boundary": "Σ57 (445)[1-10] symmetric tilt boundary", "disorientation_deg": 61.1, "series": ["The resistance of grain boundaries in RhAl (CsCl type): symmetric tilt about [1-10]", "The resistance of the Σ57 (445)[1-10] symmetric tilt boundary in cubic conductors"], "method": "Landauer transmission at zero bias between two semi-infinite perfect crystals, from plane-wave PAW DFT in our DFT code, in r²SCAN, PBEsol and LAK (the meta-GGA of Lebeda, Aschebrock and Kümmel), all on one structure. The junction's potential comes from a slab of 251 atoms, with about 15 Å or more of each crystal, k-points that span 57 Å or more, Fermi–Dirac occupations at 300 K and no search for lower electronic states. Each crystal's potential comes from a bulk run of its own. The plane waves fade out smoothly around 450 eV in r²SCAN, 360 eV in PBEsol and 570 eV in LAK. The conductance per area, G, is averaged over the electrons' energies at 300 K, with the atoms at rest, and is summed over 508 inequivalent k-points in r²SCAN, which the program refined. With G₁ and G₂ the perfect crystals' ballistic conductances, the specific resistance is 1/G − (1/G₁ + 1/G₂)/2, a formula that takes the arriving electrons' directions to be randomised. 1 fΩ m² is 10⁻¹⁵ Ω m². In r²SCAN, PBEsol and LAK we left out the program's second self-consistent run, at 300 K and on refined k-points.", "structure_found_by": "The clean boundary is flat, ordered and at 0 K. 824 trials on interatomic potentials, ranked by the learned potential PET-MAD, proposed its forms, at the crystal's own composition. r²SCAN relaxed the best in a periodic bicrystal, whose boundaries are about 14 Å apart, and this is the lowest that ended soundly, or the simplest that ties with it. It was then set between two perfect crystals at r²SCAN's lattice, which were held at the offset of that bicrystal's grains, and r²SCAN relaxed the 20 Å between them again, in a slab with about 7 Å or more of each.", "tests": "On 15 ordered grain boundaries in 11 conductors, 25 Å of each crystal in the slab changed the resistance by at most 0.5%. Relaxing a region about 10 Å thicker around each of those boundaries changed its resistance by at most 2%. As a second code, SIESTA with TBtrans repeated 200 of our smaller ordered boundaries in PBEsol, on the same structures and by the same formula. Of those, 95 had a guest, and 183 were drawn at random. It gave no result on 2 more. Our DFT code's whole resistance differed from SIESTA's by a median 1.3%, and by at most 20%.", "lab_check": "We found no usable measurement of the resistance of a boundary or fault in such a compound. On elemental metals' clean boundaries this method missed its lab check, as in earlier studies, since real polycrystals resisted up to several times as much.", "doubts": ["Some of these results are doubtful; see the notes after them."], "results": {"r²SCAN": {"specific_resistance_fOhm_m2": 2.94, "conductance_per_fOhm_m2": 0.1878, "perfect_crystal's_ballistic_conductance_per_fOhm_m2": 0.42, "percent_of_channels_reflected": 55.3, "program's_estimate_of_the_k_sum's_error_in_the_conductance_percent": 0.7}, "PBEsol": {"specific_resistance_fOhm_m2": 2.79, "conductance_per_fOhm_m2": 0.1954, "perfect_crystal's_ballistic_conductance_per_fOhm_m2": 0.43, "percent_of_channels_reflected": 54.5, "program's_estimate_of_the_k_sum's_error_in_the_conductance_percent": 0.7}, "LAK": {"specific_resistance_fOhm_m2": 3.22, "conductance_per_fOhm_m2": 0.1759, "perfect_crystal's_ballistic_conductance_per_fOhm_m2": 0.406, "percent_of_channels_reflected": 56.7, "program's_estimate_of_the_k_sum's_error_in_the_conductance_percent": 0.7}}, "range_across_methods_as_percent_of_their_mean": 14.5, "resistivity_that_one_such_boundary_across_a_line_every_10_nm_would_add_uOhm_cm": {"r²SCAN": 29.4, "PBEsol": 27.9, "LAK": 32.2}, "copper_calculated_likewise": {"boundary": "Σ5 (210)[001] symmetric tilt boundary", "specific_resistance_fOhm_m2": {"r²SCAN": 0.142, "PBEsol": 0.14, "LAK": 0.146}, "this_boundary's_over_that": {"r²SCAN": 21, "PBEsol": 20, "LAK": 22}}, "the_boundary": {"about": "In r²SCAN, for the clean boundary in the periodic bicrystal. A bond joins unlike atoms within 3.22 Å. An atom is disturbed if its neighbours lie, as a root mean square, over a tenth of the shortest bond from their places in either grain.", "lattice_constants_A": [2.979, 2.979, 2.979], "energy_J_m2": 1.703, "excess_volume_A3_per_A2": 0.39, "repeat's_area_A2": 67.0, "the_boundary's_plane_is": "no mirror or glide plane", "disturbed_atoms_per_nm2": 38.8, "net_bonds_missing_per_nm2": 13.4, "shortest_distances_A": {"bicrystal": {"Al–Al": 2.45, "Al–Rh": 2.32, "Rh–Rh": 2.82}, "bulk": {"Al–Al": 2.98, "Al–Rh": 2.58, "Rh–Rh": 2.98}}}, "its_electrons": {"method": "r²SCAN", "percent_reflected_at_0.15_eV_below_the_Fermi_level_at_it_and_0.15_eV_above": [54, 55, 55]}, "structure": {"repeat_in_the_plane_A": [[4.2123, 0.0, 0.0], [2.1061, 15.9011, 0.0]], "lower_crystal": {"fills_the_heights_below_A": 3.855, "vectors_A": [[4.2123, 0.0, 0.0], [-2.1061, 15.9011, 0.0], [2.1061, -3.6266, 0.3945]], "atoms_A": [["Rh", 5.265, 9.313, 6.913], ["Al", 5.265, 9.592, 9.477]]}, "atoms_between_A": [["Al", 3.159, 12.658, 3.933], ["Rh", 3.159, 2.903, 4.153], ["Al", 5.265, 9.022, 4.357], ["Rh", 3.159, 15.169, 4.539], ["Al", 3.159, 5.412, 4.74], ["Rh", 5.265, 11.533, 4.927], ["Al", 1.053, 1.79, 5.126], ["Rh", 3.159, 7.909, 5.35], ["Al", 5.265, 14.052, 5.51], ["Rh", 1.053, 4.305, 5.731], ["Al", 3.159, 10.406, 5.919], ["Rh", 3.159, 0.671, 6.104], ["Al", 1.053, 6.805, 6.359], ["Rh", 3.159, 12.932, 6.484], ["Al", 3.159, 3.186, 6.717], ["Rh", 5.265, 9.293, 6.93], ["Al", 3.159, 15.457, 7.087], ["Rh", 3.159, 5.687, 7.315], ["Al", 5.265, 11.8, 7.455], ["Rh", 1.053, 2.074, 7.678], ["Al", 3.159, 8.189, 7.976], ["Rh", 5.265, 14.335, 8.05], ["Al", 1.053, 4.57, 8.318], ["Rh", 3.159, 10.69, 8.453], ["Al", 3.159, 0.954, 8.65], ["Rh", 1.053, 7.069, 8.933], ["Al", 3.159, 13.223, 9.026], ["Rh", 3.159, 3.443, 9.272], ["Al", 5.265, 9.544, 9.582], ["Rh", 3.159, 15.754, 9.617], ["Al", 3.159, 5.952, 9.879], ["Rh", 5.265, 12.08, 9.948], ["Al", 1.053, 2.351, 10.306], ["Rh", 3.159, 8.468, 10.525], ["Al", 5.265, 14.639, 10.617], ["Rh", 1.053, 4.817, 10.855], ["Al", 3.159, 10.931, 10.96], ["Rh", 3.159, 1.202, 11.183], ["Rh", 3.159, 13.469, 11.499], ["Al", 1.053, 7.504, 11.826], ["Al", 3.159, 3.724, 11.961], ["Rh", 5.265, 10.006, 12.233], ["Al", 1.053, 0.011, 12.254], ["Al", 5.265, 12.473, 12.327], ["Rh", 3.159, 6.204, 12.33], ["Rh", 1.053, 2.581, 12.847], ["Rh", 5.265, 14.761, 13.163], ["Al", 1.053, 5.074, 13.389], ["Al", 3.159, 1.387, 13.603], ["Al", 3.159, 11.012, 13.598], ["Rh", 3.159, 8.499, 13.977], ["Rh", 5.265, 12.139, 14.624], ["Al", 3.159, 13.641, 14.72], ["Al", 3.159, 6.065, 14.741], ["Rh", 1.053, 0.225, 14.776], ["Al", 5.265, 9.573, 14.897], ["Rh", 3.159, 3.468, 15.088], ["Rh", 1.053, 7.084, 15.605], ["Al", 3.159, 0.983, 16.023], ["Rh", 3.159, 10.736, 16.053], ["Al", 1.053, 4.549, 16.129], ["Rh", 5.265, 14.381, 16.348], ["Al", 3.159, 8.281, 16.518], ["Rh", 1.053, 2.15, 16.863], ["Al", 5.265, 11.869, 17.035], ["Rh", 3.159, 5.733, 17.191], ["Al", 3.159, 15.465, 17.294], ["Rh", 5.265, 9.352, 17.58], ["Al", 3.159, 3.25, 17.718], ["Rh", 3.159, 12.989, 17.965], ["Al", 1.053, 6.858, 18.122], ["Rh", 3.159, 0.711, 18.43], ["Al", 3.159, 10.476, 18.555], ["Rh", 1.053, 4.366, 18.765], ["Al", 5.265, 14.11, 18.889], ["Rh", 3.159, 7.964, 19.141], ["Al", 1.053, 1.845, 19.338], ["Rh", 5.265, 11.595, 19.563], ["Al", 3.159, 5.464, 19.736], ["Rh", 3.159, 15.228, 19.936], ["Al", 5.265, 9.085, 20.115], ["Rh", 3.159, 2.96, 20.335], ["Al", 3.159, 12.727, 20.492], ["Rh", 1.053, 6.586, 20.722], ["Al", 3.159, 0.436, 20.938], ["Rh", 3.159, 10.204, 21.119], ["Al", 1.053, 4.074, 21.307], ["Rh", 5.265, 13.832, 21.503], ["Al", 3.159, 7.701, 21.699], ["Rh", 1.053, 1.565, 21.907], ["Al", 5.265, 11.325, 22.103], ["Rh", 3.159, 5.192, 22.298], ["Al", 3.159, 14.947, 22.491], ["Rh", 5.265, 8.815, 22.689], ["Al", 3.159, 2.68, 22.892], ["Rh", 3.159, 12.439, 23.076], ["Al", 1.053, 6.308, 23.282], ["Rh", 3.159, 0.168, 23.477], ["Al", 3.159, 9.935, 23.683]], "upper_crystal": {"fills_the_heights_above_A": 23.771, "vectors_A": [[-4.2123, 0.0, 0.0], [2.1061, -15.9011, 0.0], [-2.1061, 3.6266, 0.3945]], "atoms_A": [["Rh", 1.053, 6.588, 20.713], ["Al", 1.053, 6.309, 23.278]]}}, "notes_on_the_results": {"doubts": ["Few or none of the search's random starts led straight to this form, so a lower one may well exist.", "In r²SCAN and LAK: a crystal's potential in the slab strays from its bulk's by over 0.15 eV somewhere, so the slab may be too short.", "In the transmission's longer slab r²SCAN leaves a force of 0.12 eV/Å on a relaxed atom."]}, "run_times": ["r²SCAN relaxation between two leads, in our DFT code (169 atoms): 128 s on 32 vCPUs (AMD EPYC).", "r²SCAN transmission in our DFT code (251 atoms): 5,435 s on 32 vCPUs (Intel Xeon).", "PBEsol transmission in our DFT code (251 atoms): 3,758 s on 32 vCPUs (AMD EPYC).", "transmission in our DFT code, with no result as it passed its time limit: 36,004 s on 32 vCPUs (Intel Xeon).", "LAK transmission in our DFT code (251 atoms): 386 s on one H100."]}